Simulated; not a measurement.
{"formula": "MgHf6In", "space_group": "P4/mmm", "property": "electric field gradients and quadrupole couplings", "method": {"name": "r²SCAN", "program": "dft", "known_error": "In our tests on 74 crystals, 83 quadrupole couplings of various elements lay typically 10% from the measured ones, and within 25% four times in five, though small ones can be far off."}, "notes": ["The gradients are for atoms at rest. Vzz is the tensor's principal value of largest size. A coupling is the size of eQVzz/h, for the isotope's tabulated quadrupole moment Q (Stone, IAEA, INDC(NDS)-0833, 2021). A site's number counts its element's sites in the structure's order.", "Spin–orbit coupling is left out, which can move the gradients at and beside Hf and In. In our tests it moved some heavy elements' by next to nothing, and Bi's in Bi₂Se₃ by over half."], "caution": "Some of these results are doubtful; see the notes after them.", "values": {"sites": {"Mg": {"Vzz_1e21_V_per_m2": -0.13, "asymmetry": 0.0, "isotope": "25Mg", "quadrupole_coupling_size_MHz": 0.643, "highest_NQR_line_MHz": 0.193}, "Hf1": {"Vzz_1e21_V_per_m2": -2.48, "asymmetry": 0.0, "isotope": "177Hf", "quadrupole_coupling_size_MHz": 202, "highest_NQR_line_MHz": 43.3}, "Hf2": {"Vzz_1e21_V_per_m2": -11.3, "asymmetry": 0.0, "isotope": "177Hf", "quadrupole_coupling_size_MHz": 923, "highest_NQR_line_MHz": 198}, "Hf3": {"Vzz_1e21_V_per_m2": -7.21, "asymmetry": 0.08, "isotope": "177Hf", "quadrupole_coupling_size_MHz": 587, "highest_NQR_line_MHz": 126}, "In": {"Vzz_1e21_V_per_m2": 1.1, "asymmetry": 0.0, "Vzz_axis": "along c", "isotope": "115In", "quadrupole_coupling_size_MHz": 20.4, "highest_NQR_line_MHz": 3.41}}}, "structure": {"cell": {"a": 4.416, "c": 8.831}, "sites": [["Mg", "1a", 0, 0, 0], ["Hf", "1c", 0.5, 0.5, 0], ["Hf", "1d", 0.5, 0.5, 0.5], ["Hf", "4i", 0, 0.5, 0.25], ["In", "1b", 0, 0, 0.5]], "relaxed_in": "r²SCAN", "starting_structure": "a calculated one from the Alexandria database"}, "ground_state": {"method": "r²SCAN", "program": "dft", "energy_above_hull_meV_per_atom": 51, "magnetic_order": "none"}, "notes_on_the_results": {"notes": ["By Löwdin's projections, In's p orbital along the axis of Vzz holds 0.92 electrons, and the two across it 0.90 each on average. These counts move charge from anions to cations, so they compare only between sites with like neighbours, and to about 0.03 electron. In our tests an imbalance of under 0.2 electron followed the gradient poorly.", "At Mg, Hf1, Hf2 and Hf3, a coarser mesh of k-points may change the gradient by up to a quarter, or by 0.04 × 10²¹ V/m² where it is small."]}, "run_times": {"this_property": ["r²SCAN single point with electric field gradients (8 atoms, 2,366 k-points): 32 s on 16 vCPUs (Intel Xeon).", "r²SCAN single point with electric field gradients (8 atoms, 1,000 k-points): 47 s on 4 vCPUs (Intel Xeon).", "r²SCAN single point (8 atoms, 512 k-points): 27 s on 4 vCPUs (AMD EPYC).", "Together these used 13 vCPU-minutes."]}}